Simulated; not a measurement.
{"formula": "UTeO5", "space_group": "Pbcm", "property": "refractive index and optical absorption", "method": {"name": "r²SCAN with spin–orbit coupling, by independent particles, with the shift that would give HSE06's gap without the coupling, and without excitons, local fields or phonons", "program": "dft", "known_error": "In our tests it missed 15 measured gaps of compounds of Tl, Pb or Bi by 0.4 eV on average, mostly too low, and eight refractive indices were 4% too high."}, "notes": ["Each transition is smeared by 0.1 eV, which limits how well an onset is placed.", "The onsets share the error of HSE06's gap.", "The remaining notes are on the crystal's structure and ground state.", "The crystal's relaxation began in space group Pca2_1 with 28 atoms in the primitive cell, and ended within 0.03 Å of the higher symmetry of space group Pbcm.", "Where empty 5f levels set the gap, that in r²SCAN+rVV10 can be far narrower than a hybrid functional's, and we haven't tested it against measurement.", "With spin–orbit coupling a gap in r²SCAN+rVV10 is usually too narrow, so it needn't be nearer the real one than the gap without."], "caution": "The crystal's structure or ground state is in some doubt; see the notes after the results.", "structure": {"cell": {"a": 5.278, "b": 9.28, "c": 7.945}, "sites": [["U", "4a", 0, 0, 0], ["Te", "4d", 0.376, 0.2444, 0.25], ["O", "4c", 0.2453, 0.25, 0], ["O", "4d", 0.0783, 0.1262, 0.25], ["O", "4d", 0.2203, 0.4265, 0.25], ["O", "8e", 0.2823, 0.5983, 0.5533]], "relaxed_in": "r²SCAN+rVV10", "starting_structure": "a calculated one from the Materials Project"}, "values": {"refractive_index_at_long_wavelengths": 2.11, "electronic_permittivity": 4.43, "refractive_index_at_589_nm": 2.16, "refractive_index_at_589_nm_by_polarisation": {"along a": 2.13, "along b": 2.11, "along c": 2.24}, "birefringence_at_long_wavelengths": 0.114, "birefringence_at_589_nm": 0.134, "abbe_number": 27, "onset_of_direct_absorption_at_1_per_μm_eV": 3.79, "onset_above_band_gap_eV": 0.21, "onset_of_direct_absorption_at_10_per_μm_eV": 4.62, "direct_absorption_at_589_nm_per_μm": 0, "efficiency_of_an_ideal_solar_cell_0.5_μm_thick_by_direct_absorption_percent": 0.4}, "measured": ["Measured on UO2(TeO3) (schmitterite, Pca21): refractive index 2.05 (at 589 nm, middle principal value).", "Measured on UO2TeO3 (schmitterite): refractive index 2.05 (single crystal, at 589 nm, middle principal value)."], "ground_state": {"method": "r²SCAN+rVV10", "program": "dft", "energy_above_hull_meV_per_atom": 0, "magnetic_order": "none"}, "notes_on_the_results": {"notes": ["Every transition is moved up by 1.68 eV, which without the coupling would make the least direct gap 3.99 eV, as in HSE06. The coupling narrows r²SCAN's least direct gap by 0.35 eV, to 1.96 eV, which the shift makes 3.64 eV. It narrows r²SCAN's band gap by 0.37 eV, and the same change turns the 3.95 eV in HSE06 into 3.58 eV.", "The polarisations' onsets lie close together: their spread, from where one reaches 1 per μm to where all do, is 0.04 eV.", "Up to 11 eV, the mean ε₂, smoothed by 0.1 eV, has a peak of 5.7 at 8.6 eV.", "Without the coupling, by the same functional and shift, absorption would reach 1 per μm at 4.11 eV, which is 0.16 eV above its band gap of 3.95 eV; the index at 589 nm would be 2.16; the Abbe number would be 28.0; a film's efficiency would be 0.0%.", "Local fields would lower the index and the absorption most for light polarised perpendicular to its layers. In our tests on four layered semiconductors, that index less the one within the layers was 0.2 to 0.6 too high, so a large birefringence may be half the real one, and a small one many times too small or of the wrong sign. With an empty 5f shell, the real absorption can begin far under HSE06's gap. UO₃'s begins about 1 eV under it (Wei et al., Chem. Sci. 16, 6744, 2025), and uranyl salts absorb from 2.5 eV (Skrodzki et al., Sci. Rep. 8, 11629, 2018), though our HSE06 gives UO₂F₂ a gap of 5.0 eV. r²SCAN misplaces the f levels of uranium, so the transitions from or to them are unreliable.", "A uranyl group also absorbs light from about 2.5 eV (Skrodzki et al., 2018, Sci. Rep. 8, 11629), by an excitation within the group, which a band gap leaves out.", "The remaining notes are on the crystal's structure and ground state.", "The crystal's relaxation moved far from the starting structure."]}, "run_times": {"this_property": ["r²SCAN single point (28 atoms, 24 k-points): 22 s on 4 vCPUs (AMD EPYC).", "r²SCAN single point (28 atoms, 108 k-points): 27 s on 16 vCPUs (AMD EPYC).", "r²SCAN single point with band energies (28 atoms, 24 k-points, bands at 54 k-points): 24 s on 16 vCPUs (AMD EPYC).", "r²SCAN single point with band energies (28 atoms, 24 k-points, bands at 8 k-points): 36 s on 4 vCPUs (AMD EPYC).", "HSE06 single point with band energies (28 atoms, 45 k-points, bands at 7 k-points): 6.4 min on 16 vCPUs (AMD EPYC).", "r²SCAN+SOC single point with band energies (28 atoms, 24 k-points, with a search for the band edges over many further k-points): 35 s on 16 vCPUs (AMD EPYC).", "r²SCAN+SOC single point with independent-particle optics (28 atoms, 54 k-points, 1,458-point k-mesh for the optics, 264 empty bands): 1.9 h on 32 vCPUs (Intel Xeon).", "r²SCAN single point with independent-particle optics (28 atoms, 54 k-points, 1,458-point k-mesh for the optics, 252 bands): 4.5 min on 16 vCPUs (AMD EPYC).", "r²SCAN single point with independent-particle optics (28 atoms, 54 k-points, 252 bands, k·p interpolation between the k-points): 2.2 min on 4 vCPUs (AMD EPYC).", "Together these used 64 vCPU-hours."]}}